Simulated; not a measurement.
{"film": "hydrogenated amorphous silicon carbonitride (SiCN:H) with 39% H", "guest": "Rh", "charge": "+1", "method": "Plane-wave PAW DFT in our DFT code, at Γ, in fixed periodic cells with one added atom of the guest. Many starts were proposed by a learned potential, and r²SCAN found every structure here, with a cutoff of 330 eV, coarse grids and a held total spin. Energies are single points at those structures, with a free spin and the program's search for lower electronic states, in r²SCAN, r²SCAN+rVV10 and PBEsol at 570 eV, and in HSE06 and DD-PBE0 at 510 eV. (The cutoffs are smooth, and the program's warnings quote their upper ends, 10% higher.) Another method may prefer another site, spin or path than r²SCAN's. DD-PBE0 is PBE0 with 1/ε∞ of exact exchange, here 0.3. A full shell with a wide gap was tested for a magnetic state only in r²SCAN. There is no spin–orbit coupling, and no thermal or zero-point term. A cell's highest filled and lowest empty Kohn–Sham levels are given where they lie at the guest, shifted for its images, which can put them outside the gap.", "cells": "The film is modelled by 5 periodic cells, with no surface, which were chosen from 12 for a low energy and a wide gap. Each was built from chosen groups, with no dangling bond, by Wooten, Winer and Weaire's bond switching on our own rough springs, at a chosen 1.9 g/cm³, so its chemistry is assumed, and a deposited film has more defects. The learned potential PET-MAD-S 1.6 then relaxed each, with or without a brief anneal, and kept whichever of 50 or more local disturbances lowered it, and r²SCAN+rVV10 relaxed it to zero stress. This record uses 4 of them.", "check_against_measurements": "This film and charge haven't been checked. In the method's main check, which it missed, singly charged ions' barriers in SiO₂ and As₂Se₃ were about a quarter too low. Six looser comparisons were from 56% too low to 31% too high, and four disputed or doubtful measurements were missed by factors of 2 to 9.", "known_errors": "Cells' barriers scatter by a median 21% of their mean. A missed chain leaves a barrier too high, and a missed site too low. Searched twice as hard from another seed, 11 barriers under 2.8 eV moved by a mean of 7% (37% at worst). Higher ones are usually too high: 11 moved by a mean of 12% (39% at worst), mostly downwards. The RPA, at r²SCAN's structures, differed from 113 full shells' barriers by a mean of 4%, and VASP's r²SCAN from 14 barriers by 1%. In cells four times as large, 9 barriers at charge +1 moved by a mean of 1.4%, and 3 other saddles weren't found again. Real films have rarer and deeper traps, and other defects, than a few small cells do.", "film_alone": {"atoms_in_a_cell": {"Si": 36, "N": 22, "C": 28, "H": 54}, "density_g_per_cm3": 1.89, "r²SCAN_permittivity_at_Γ_as_a_median_of_three_cells": {"static": 4.92, "optical": 3.31}, "gap_at_Γ_eV": {"r²SCAN": 4.04, "r²SCAN+rVV10": 3.95, "PBEsol": 3.52, "HSE06": 4.76, "DD-PBE0": 5.89}}, "definitions": "A cell's barrier is the highest top on the lowest chain of hops found that takes the guest from its lowest site to a site at least 10 Å away, and counts from the lowest site. The search, in r²SCAN, pulled the guest from the low sites in many directions, ran elastic bands between some of them, converged the saddles that mattered, and relaxed to both sides of each. The other methods were run only at the first site and r²SCAN's one or two highest tops, so they can miss their own highest. It's that atom's own barrier, with no field and no other defect. The charge is the whole cell's, and the barrier has no correction for its images. The film's strain energy is that of its atoms as they stand, with the guest taken away, over the untouched film. Its lasting change compares the last site with the first, each emptied and relaxed. Two of the film's atoms count as bonded up to 0.33 Å over their covalent radii's sum, unless both are Si, Ge, B or P and they share two or more N, O or C neighbours. A bond is listed as broken or made only if their distance also changes by over 0.5 Å, and a metal's contacts with metals, Si or Ge aren't listed.", "this_charge's_mean_energy_over_the_stablest_at_mid-gap_eV": {"r²SCAN": 0.46, "HSE06": 0.1}, "mean_barrier_eV": {"r²SCAN": 2.66, "r²SCAN+rVV10": 2.65, "PBEsol": 2.68, "HSE06": 2.7, "DD-PBE0": 2.74}, "methods_spread_percent_of_r²SCAN's": 3, "methods_agree_on_the_cells'_order": false, "rates": {"about": "log₁₀ of the rate a second of such a move, from each method's mean barrier, with an assumed prefactor of 10¹³ a second, no field, and the film and the charge unchanged. An error of 0.2 eV is 1.5 powers of ten at 400 °C.", "100 °C": {"r²SCAN": -22.9, "r²SCAN+rVV10": -22.8, "PBEsol": -23.2, "HSE06": -23.5, "DD-PBE0": -24.0, "r²SCAN's_slowest_and_fastest_cells": [-27.2, -20.5]}, "400 °C": {"r²SCAN": -6.9, "r²SCAN+rVV10": -6.8, "PBEsol": -7.1, "HSE06": -7.2, "DD-PBE0": -7.5, "r²SCAN's_slowest_and_fastest_cells": [-9.3, -5.6]}}, "by_cell": {"cell 1": {"search": "5 paths that a learned potential proposed, 122 pulls (21 of them drawing together atoms of the film that had lost a bond) and 14 bands met 108 sites and 19 converged saddles, in 8,156 force calls, of which the last 4,030 gained little or nothing.", "barrier_eV": {"r²SCAN": 2.49, "r²SCAN+rVV10": 2.47, "PBEsol": 2.54, "HSE06": 2.27, "DD-PBE0": 2.22}, "r²SCAN": {"lowest_site": {"film's_bonds_changed": {"broken": {"Si–H": 2}}, "neighbours_Å": "H 1.55, H 1.56, Si 2.11, H 2.12, N 2.23, N 2.43", "guest's_Bader_charge_e": -0.38, "cell's_moment_μB": 0, "lowest_empty_level": {"over_the_film's_valence_edge_eV": 2.2, "share_on_the_guest": 0.22}, "film's_strain_energy_eV": 5.84, "atoms_within_3.6_Å_of_the_guest_xyz": "H 1.47 0.13 -0.45; H -0.22 1.19 -0.99; Si -0.39 -0.72 -1.94; H 0.97 1.60 1.00; N 0.14 -1.57 1.57; N -2.27 -0.56 0.63; Si -1.44 -0.95 2.20; C 0.60 2.35 1.71; C -1.65 -2.03 -2.05; Si -2.63 -1.99 -0.42; H 0.66 0.84 -3.19; N 0.09 0.02 -3.38; Si -1.16 2.18 2.32; Si -0.24 -3.25 0.95; N -2.35 2.28 1.03; Si -3.27 0.90 0.60; Si 1.48 -1.54 2.76; H 1.62 -0.11 3.14; C -1.49 0.58 3.19; H 0.72 3.31 1.20"}, "highest_top": {"distance_from_the_lowest_site_Å": 6.3, "film's_bonds_changed_since_then": {"made": {"Si–H": 2}}, "neighbours_Å": "H 1.92, N 2.04, H 2.21", "guest's_Bader_charge_e": 0.4, "cell's_moment_μB": 0.0, "guest's_Hirshfeld_moment_μB": 0.03, "highest_filled_level": {"over_the_film's_valence_edge_eV": -0.14, "share_on_the_guest": 0.62}, "lowest_empty_level": {"over_the_film's_valence_edge_eV": 1.17, "share_on_the_guest": 0.59}, "film's_strain_energy_eV": 1.4, "atoms_within_3.6_Å_of_the_guest_xyz": "H 0.91 1.42 -0.93; N -1.89 0.73 -0.18; C 0.20 1.15 -1.78; H 1.00 0.93 1.73; N 1.78 0.28 1.59; H -2.53 -0.02 -0.43; Si -0.62 -0.60 -2.69; H 2.35 -1.25 -1.07; Si -1.59 1.72 -1.66; H -0.56 -2.60 -1.16; H -0.65 0.25 2.83; H -0.22 1.90 2.31; Si -2.42 1.31 1.44; C -1.02 1.27 2.69; C -1.29 -2.24 -1.90; H -2.18 -1.97 -1.33; H 0.66 -1.72 2.82"}, "hops": [{"top_eV": 1.98, "neighbours_at_the_top_Å": "H 1.50, H 1.54, Si 2.16", "next_site_eV": 1.3, "neighbours_there_Å": "H 1.50, H 1.61, Si 2.18, N 2.28, H 2.33", "guest_moves_Å": 3.4, "film's_largest_move_Å": 2.6, "lesser_sites_passed": 2}, {"top_eV": 2.17, "neighbours_at_the_top_Å": "H 1.61, H 1.89, N 2.17, H 2.19", "next_site_eV": 0.56, "neighbours_there_Å": "H 1.54, H 2.05, N 2.17, Si 2.21, N 2.22", "guest_moves_Å": 2.3, "film's_largest_move_Å": 2.1, "lesser_sites_passed": 2}, {"top_eV": 1.41, "neighbours_at_the_top_Å": "H 1.74, N 2.14, C 2.21, Si 2.35, N 2.63", "next_site_eV": 0.01, "neighbours_there_Å": "H 1.90, C 2.06, N 2.13, Si 2.19, N 2.29", "guest_moves_Å": 2.6, "film's_largest_move_Å": 2.0, "lesser_sites_passed": 3}, {"top_eV": 2.49, "neighbours_at_the_top_Å": "H 1.92, N 2.04, H 2.21", "next_site_eV": 0.9, "neighbours_there_Å": "H 1.98, C 2.03, N 2.16, Si 2.33", "guest_moves_Å": 2.2, "film's_largest_move_Å": 2.7, "lesser_sites_passed": 2}, {"top_eV": 1.79, "neighbours_at_the_top_Å": "C 1.99, H 2.26, Si 2.26", "next_site_eV": 1.19, "neighbours_there_Å": "C 2.05, N 2.12, Si 2.27", "guest_moves_Å": 1.6, "film's_largest_move_Å": 1.6}, {"top_eV": 2.09, "top_is": "the highest point of a pull or a band, as no saddle converged", "neighbours_at_the_top_Å": "H 1.75, H 1.84, N 2.08, C 2.29, Si 2.68, N 2.71", "next_site_eV": 1.2, "neighbours_there_Å": "H 1.65, N 2.07, N 2.08, Si 2.49", "guest_moves_Å": 2.4, "film's_largest_move_Å": 1.4}], "film's_bonds_changed_at_the_end": {"made": {"Si–H": 2}}, "lasting_change_in_the_film_eV": 0.04}}, "cell 2": {"search": "8 paths that a learned potential proposed, 287 pulls (101 of them drawing together atoms of the film that had lost a bond) and 19 bands met 189 sites and 34 converged saddles, in 17,098 force calls, of which the last 4,040 gained little or nothing.", "barrier_eV": {"r²SCAN": 2.48, "r²SCAN+rVV10": 2.47, "PBEsol": 2.21, "HSE06": 2.54, "DD-PBE0": 2.61}, "r²SCAN": {"lowest_site": {"film's_bonds_changed": {"broken": {"Si–H": 1}}, "neighbours_Å": "H 1.57, H 1.80, H 2.04, N 2.12, Si 2.14, C 2.33", "guest's_Bader_charge_e": -0.19, "cell's_moment_μB": 0, "lowest_empty_level": {"over_the_film's_valence_edge_eV": 2.05, "share_on_the_guest": 0.39}, "film's_strain_energy_eV": 3.25, "atoms_within_3.6_Å_of_the_guest_xyz": "H 0.07 -0.83 -1.33; H 0.02 0.97 1.52; H 1.65 -0.97 0.70; N 0.13 1.69 -1.27; Si -1.91 -0.93 -0.26; C -1.05 -1.56 1.38; H -0.25 2.39 -0.63; Si -0.36 -0.24 2.55; H -0.34 -2.38 1.23; C 2.66 -0.80 1.13; N -3.21 0.17 0.01; Si 1.85 2.11 -1.67; H 2.62 -1.08 -1.89; Si -1.06 1.84 -2.71"}, "highest_top": {"distance_from_the_lowest_site_Å": 2.0, "film's_bonds_changed_since_then": {"broken": {"Si–N": 1}}, "neighbours_Å": "H 1.54, N 1.99, N 2.22, Si 2.25, N 2.28, Si 2.39, Si 2.55", "guest's_Bader_charge_e": -0.23, "cell's_moment_μB": 0, "highest_filled_level": {"over_the_film's_valence_edge_eV": -0.27, "share_on_the_guest": 0.34}, "lowest_empty_level": {"over_the_film's_valence_edge_eV": 2.16, "share_on_the_guest": 0.26}, "film's_strain_energy_eV": 5.77, "atoms_within_3.6_Å_of_the_guest_xyz": "H 0.82 -0.66 1.13; N 1.94 0.17 -0.40; N -1.84 -1.12 0.57; Si -0.41 -2.18 0.41; N -1.29 1.07 -1.55; H 2.24 -0.78 -0.20; Si 0.15 0.38 -2.35; Si -2.47 0.03 -0.63; H 1.55 -0.61 2.28; H -1.10 0.94 2.61; H 0.00 3.42 -0.32; H -0.95 -1.73 -2.93; C 0.25 -2.89 2.02"}, "hops": [{"top_eV": 1.29, "neighbours_at_the_top_Å": "H 1.52, N 1.99, N 2.55", "next_site_eV": 0.28, "neighbours_there_Å": "H 1.52, N 2.05, Si 2.22, C 2.51", "guest_moves_Å": 1.9, "film's_largest_move_Å": 0.8}, {"top_eV": 2.48, "neighbours_at_the_top_Å": "H 1.54, N 1.99, N 2.22, Si 2.25, N 2.28, Si 2.39, Si 2.55", "next_site_eV": 1.4, "neighbours_there_Å": "H 1.53, N 2.02, Si 2.23, N 2.25, N 2.29, Si 2.53", "guest_moves_Å": 2.5, "film's_largest_move_Å": 2.3, "lesser_sites_passed": 3}, {"top_eV": 2.09, "neighbours_at_the_top_Å": "N 2.05, H 2.19, N 2.41", "next_site_eV": 0.14, "neighbours_there_Å": "H 1.70, C 2.19, C 2.20, H 2.22, Si 2.22, N 2.26", "guest_moves_Å": 3.5, "film's_largest_move_Å": 2.1, "lesser_sites_passed": 4}, {"top_eV": 2.08, "neighbours_at_the_top_Å": "H 1.50, H 1.89, Si 2.29, N 2.58", "next_site_eV": 0.25, "neighbours_there_Å": "H 1.55, H 1.58, N 2.17, N 2.24, Si 2.26, Si 2.26", "guest_moves_Å": 1.6, "film's_largest_move_Å": 2.5, "lesser_sites_passed": 2}, {"top_eV": 2.13, "top_is": "the highest point of a pull or a band, as no saddle converged", "neighbours_at_the_top_Å": "H 1.52, H 1.54, N 2.25, Si 2.37, Si 2.41, N 2.51", "next_site_eV": 0.62, "neighbours_there_Å": "H 1.53, H 1.54, H 2.06, Si 2.31, N 2.34", "guest_moves_Å": 1.9, "film's_largest_move_Å": 1.9}, {"top_eV": 2.05, "neighbours_at_the_top_Å": "H 1.52, H 1.62, H 1.73, H 1.87, Si 2.32", "next_site_eV": 0.98, "neighbours_there_Å": "H 1.52, H 1.53, H 1.97, H 2.03, H 2.23, Si 2.25", "guest_moves_Å": 3.9, "film's_largest_move_Å": 4.9, "lesser_sites_passed": 4}], "film's_bonds_changed_at_the_end": {"broken": {"Si–H": 2, "Si–C": 1}, "made": {"Si–H": 1, "Si–N": 1}}, "lasting_change_in_the_film_eV": 2.3}}, "cell 3": {"search": "7 paths that a learned potential proposed, 168 pulls (56 of them drawing together atoms of the film that had lost a bond) and 7 bands met 144 sites and 39 converged saddles, in 11,942 force calls, of which the last 4,056 gained little or nothing.", "barrier_eV": {"r²SCAN": 2.67, "r²SCAN+rVV10": 2.67, "PBEsol": 2.84, "HSE06": 2.92, "DD-PBE0": 3.04}, "r²SCAN": {"lowest_site": {"film's_bonds_changed": {"broken": {"Si–H": 2}, "made": {"Si–N": 1}}, "neighbours_Å": "H 1.52, H 1.55, H 2.13, Si 2.27, N 2.42", "guest's_Bader_charge_e": -0.32, "cell's_moment_μB": 0, "highest_filled_level": {"over_the_film's_valence_edge_eV": -0.44, "share_on_the_guest": 0.5}, "lowest_empty_level": {"over_the_film's_valence_edge_eV": 2.98, "share_on_the_guest": 0.27}, "film's_strain_energy_eV": 5.49, "atoms_within_3.6_Å_of_the_guest_xyz": "H -1.09 -1.05 0.14; H -1.28 0.87 -0.10; H -0.44 0.11 -2.09; Si -0.44 0.14 2.22; N 2.09 -1.14 0.39; N 2.38 1.41 -0.77; H -0.24 -2.76 0.97; Si 2.77 -0.28 -0.96; H -0.61 2.38 1.64; N -0.48 1.86 2.49; Si 2.47 -0.43 2.04; Si 0.60 0.31 -3.17; H -2.90 -0.87 -1.56; C 1.01 -0.63 3.20; C 2.15 -0.65 -2.68; N -1.86 -0.64 2.95; Si 1.98 -2.93 0.37"}, "highest_top": {"distance_from_the_lowest_site_Å": 7.0, "film's_bonds_changed_since_then": {"broken": {"C–H": 1}, "made": {"Si–H": 1}}, "neighbours_Å": "H 1.50, H 1.54, H 1.56, N 2.67", "guest's_Bader_charge_e": 0.15, "cell's_moment_μB": 0, "highest_filled_level": {"over_the_film's_valence_edge_eV": -0.19, "share_on_the_guest": 0.16}, "lowest_empty_level": {"over_the_film's_valence_edge_eV": 2.2, "share_on_the_guest": 0.32}, "film's_strain_energy_eV": 7.39, "atoms_within_3.6_Å_of_the_guest_xyz": "H -1.02 -0.76 0.80; H 0.42 -1.44 -0.35; H -0.93 -0.43 -1.18; H 1.85 0.67 -1.35; Si -2.05 1.16 -1.09; N 0.65 2.24 1.29; H 1.17 -1.32 2.16; C 1.67 -1.90 1.38; H -0.25 2.73 -0.95; C 1.91 1.77 -1.48; Si -0.70 3.01 0.41; H 1.07 2.10 -2.08; N -2.24 2.23 0.39; H -2.59 -0.47 1.81; Si 2.05 2.57 0.22; H 0.57 -0.40 -3.35; H -0.62 1.96 -2.81"}, "hops": [{"top_eV": 1.95, "neighbours_at_the_top_Å": "H 1.52, H 1.88, N 2.12, H 2.31, Si 2.80", "next_site_eV": 1.06, "neighbours_there_Å": "H 1.55, H 2.00, N 2.15, N 2.15, Si 2.70", "guest_moves_Å": 2.2, "film's_largest_move_Å": 2.9, "lesser_sites_passed": 1}, {"top_eV": 2.65, "neighbours_at_the_top_Å": "H 1.52, H 1.93, H 2.17, H 2.23, H 2.26", "next_site_eV": 1.46, "neighbours_there_Å": "H 1.50, H 1.52, H 1.97, C 2.07, H 2.27, N 2.63", "guest_moves_Å": 4.5, "film's_largest_move_Å": 3.7, "lesser_sites_passed": 3}, {"top_eV": 2.67, "neighbours_at_the_top_Å": "H 1.50, H 1.54, H 1.56, N 2.67", "next_site_eV": 0.52, "neighbours_there_Å": "H 1.52, H 1.53, Si 2.26, H 2.31, N 2.72", "guest_moves_Å": 2.3, "film's_largest_move_Å": 2.1, "lesser_sites_passed": 3}, {"top_eV": 2.05, "neighbours_at_the_top_Å": "H 1.55, H 1.98, H 2.19, N 2.24, N 2.33, Si 2.44", "next_site_eV": 1.18, "neighbours_there_Å": "H 1.51, C 2.01, Si 2.20", "guest_moves_Å": 3.9, "film's_largest_move_Å": 5.7, "lesser_sites_passed": 4}, {"top_eV": 2.28, "neighbours_at_the_top_Å": "H 1.51, H 2.14, Si 2.21, H 2.23, H 2.31, C 2.46", "next_site_eV": 0.7, "neighbours_there_Å": "H 1.52, H 1.96, C 2.05, Si 2.23", "guest_moves_Å": 2.0, "film's_largest_move_Å": 1.3}, {"top_eV": 1.87, "neighbours_at_the_top_Å": "H 1.53, H 1.65, H 1.91, H 1.96, H 2.20", "next_site_eV": 1.12, "neighbours_there_Å": "H 1.51, H 1.52, H 1.95, H 2.12, H 2.19, Si 2.27", "guest_moves_Å": 1.7, "film's_largest_move_Å": 2.3}], "film's_bonds_changed_at_the_end": {"broken": {"Si–H": 2, "C–H": 1}, "made": {"Si–H": 2, "C–H": 1}}, "lasting_change_in_the_film_eV": -0.59}}, "cell 4": {"search": "8 paths that a learned potential proposed, 202 pulls (55 of them drawing together atoms of the film that had lost a bond) and 8 bands met 132 sites and 36 converged saddles, in 12,018 force calls, of which the last 7,397 gained little or nothing.", "barrier_eV": {"r²SCAN": 2.98, "r²SCAN+rVV10": 3.0, "PBEsol": 3.14, "HSE06": 3.07, "DD-PBE0": 3.08}, "r²SCAN": {"lowest_site": {"film's_bonds_changed": {"broken": {"Si–H": 1}}, "neighbours_Å": "H 1.55, H 1.67, N 2.15, Si 2.24, N 2.37", "guest's_Bader_charge_e": -0.09, "cell's_moment_μB": 0, "lowest_empty_level": {"over_the_film's_valence_edge_eV": 2.31, "share_on_the_guest": 0.34}, "film's_strain_energy_eV": 3.92, "atoms_within_3.6_Å_of_the_guest_xyz": "H -0.04 1.00 -1.18; H 0.79 1.38 0.53; N -1.41 -1.39 -0.84; Si -2.24 0.11 -0.02; N -0.37 -1.68 1.63; Si 1.45 0.88 1.98; H 1.59 0.74 -2.37; Si -1.21 -2.67 0.40; N 2.08 -2.10 -0.47; Si -1.21 -0.51 2.81; H 2.99 -0.54 0.87; C 2.52 -0.61 1.85; C -2.63 0.39 1.84; Si -0.91 -1.76 -2.57; Si 1.31 -2.06 2.18; C 0.26 0.56 3.32; H -2.20 2.64 0.23; H 2.91 -1.92 0.08; C 2.55 0.22 -2.37; Si 2.36 -1.61 -2.10"}, "highest_top": {"distance_from_the_lowest_site_Å": 4.1, "film's_bonds_changed_since_then": {"broken": {"Si–H": 1}, "made": {"Si–H": 1}}, "neighbours_Å": "H 1.52, H 1.90, Si 2.25, H 2.28, H 2.29", "guest's_Bader_charge_e": -0.16, "cell's_moment_μB": 0.0, "guest's_Hirshfeld_moment_μB": 0.03, "lowest_empty_level": {"over_the_film's_valence_edge_eV": 0.45, "share_on_the_guest": 0.49}, "film's_strain_energy_eV": 2.58, "atoms_within_3.6_Å_of_the_guest_xyz": "H 0.00 1.50 -0.18; H -0.89 0.05 -1.68; Si 0.22 1.11 1.94; H -1.00 -1.82 0.95; H 1.48 -1.11 1.35; H 2.36 0.59 0.33; C 1.40 -0.48 2.27; C -1.75 -0.60 -2.03; C -1.41 -1.56 1.93; N 2.45 1.52 -0.07; H 1.09 0.24 -2.73; H -2.66 -0.25 -1.52; H -3.03 0.37 0.72; Si -2.41 0.00 2.02; N -1.34 1.24 2.63; H 2.97 -1.15 -0.86; H -2.70 -2.30 -0.02; Si -0.01 -1.56 3.21; Si -1.67 -2.48 -1.95; H -2.36 2.12 -1.66; H -1.82 -0.29 -3.08"}, "hops": [{"top_eV": 1.73, "neighbours_at_the_top_Å": "H 1.51, H 1.93, H 2.13, Si 2.18, N 2.27, H 2.28", "next_site_eV": 0.33, "neighbours_there_Å": "H 1.56, H 1.64, H 1.73, H 2.11, N 2.34, Si 2.37", "guest_moves_Å": 2.0, "film's_largest_move_Å": 0.7}, {"top_eV": 2.31, "neighbours_at_the_top_Å": "H 1.61, N 2.08, H 2.08, N 2.48", "next_site_eV": 1.18, "neighbours_there_Å": "H 1.53, N 2.08, Si 2.25, N 2.37", "guest_moves_Å": 4.7, "film's_largest_move_Å": 1.8, "lesser_sites_passed": 6}, {"top_eV": 2.98, "neighbours_at_the_top_Å": "H 1.52, H 1.90, Si 2.25, H 2.28, H 2.29", "next_site_eV": 1.55, "neighbours_there_Å": "H 1.50, H 1.91, N 2.09, Si 2.28", "guest_moves_Å": 1.1, "film's_largest_move_Å": 2.4, "lesser_sites_passed": 3}, {"top_eV": 2.73, "neighbours_at_the_top_Å": "H 1.73, H 1.74, N 2.13, Si 2.22, Si 2.50", "next_site_eV": 1.63, "neighbours_there_Å": "H 1.54, C 1.87, H 2.03, Si 2.27, N 2.39", "guest_moves_Å": 2.4, "film's_largest_move_Å": 1.3, "lesser_sites_passed": 2}, {"top_eV": 2.83, "neighbours_at_the_top_Å": "H 1.94, H 1.95, C 1.97, H 2.08, Si 2.11, N 2.19", "next_site_eV": 0.45, "neighbours_there_Å": "H 2.10, C 2.12, Si 2.19, Si 2.36", "guest_moves_Å": 2.8, "film's_largest_move_Å": 2.1, "lesser_sites_passed": 4}, {"top_eV": 1.91, "neighbours_at_the_top_Å": "H 1.79, C 1.97, N 2.07, Si 2.29", "next_site_eV": 1.67, "neighbours_there_Å": "H 1.85, C 2.00, N 2.04, Si 2.23", "guest_moves_Å": 2.9, "film's_largest_move_Å": 2.3, "lesser_sites_passed": 4}], "film's_bonds_changed_at_the_end": {"broken": {"Si–C": 1}, "made": {"Si–H": 1}}, "lasting_change_in_the_film_eV": 0.07}}}, "doubts": ["Some of these results are doubtful; see the notes after them."], "notes_on_the_results": {"doubts": ["In cell 2 the guest leaves the film damaged, so a lower way probably exists, which may be a collective one.", "In the single step over the highest top in cell 2, one of the film's atoms moves 2.6 Å, and the guest only 0.5 Å. That may be what frees the guest, or a lower chain may avoid it."]}, "run_times": ["further relaxations at one charge, in r²SCAN at the searches' cutoff, in our DFT code, 4 runs (141 atoms): 99 to 123 s each on one H200.", "a stretch of the search for hops, in r²SCAN at the searches' cutoff, in our DFT code, 8 runs (141 atoms): 326 to 1,217 s each on one H200.", "searches for saddles and their ends with a learned potential, and not DFT, 8 runs (141 atoms): 528 to 767 s each on one shared H100.", "saddles from proposed paths, in r²SCAN at the searches' cutoff, in our DFT code, 4 runs (141 atoms): 106 to 245 s each on one H200.", "bands that could complete a lower chain, in r²SCAN at the searches' cutoff, in our DFT code, 3 runs (141 atoms): 65 to 72 s each on one H100.", "single points in r²SCAN, with the search for lower states, in our DFT code, 16 runs (140 to 141 atoms): 50 to 961 s each on 8 vCPUs (AMD EPYC, Intel Xeon).", "single points in r²SCAN, then r²SCAN+rVV10, then PBEsol, with the search for lower states, in our DFT code, 10 runs (141 atoms): 177 to 917 s each on 8 vCPUs (AMD EPYC).", "single points in HSE06, then DD-PBE0, with the search for lower states, in our DFT code, 10 runs (141 atoms): 25 to 69 s each on one H200.", "relaxations of the film with the guest taken out, in r²SCAN at the searches' cutoff, in our DFT code, 4 runs (140 atoms): 271 to 758 s each on 4 vCPUs (AMD EPYC, Intel Xeon)."]}